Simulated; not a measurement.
{"formula": "Co2MnS4", "space_group": "P4_122", "property": "Bader charges", "method": {"name": "r²SCAN, with Bader's analysis of the density", "program": "our DFT code", "known_error": "In our tests on over 100 crystals, our DFT code's and VASP's mean charges of an element differed by 0.01 e in the median, and by about 0.3 e at most, in perchlorates, where our DFT code's match a calculation with all the electrons."}, "notes": ["Sites are numbered by element in the order of the structure's list, and are given only where an element's atoms differ by 0.05 e or more.", "A Bader charge is not an oxidation state: in a salt it's usually smaller, and in an alloy it also counts how the atoms share the space.", "Our own script averages the atoms' charges, and gives any maximum of the density on a bond between two like atoms of a non-metal or metalloid to those atoms.", "Electrons between the atoms, as in an electride, count as an atom's unless the density has a maximum there.", "The remaining notes are on the crystal's structure and ground state.", "Without a U, r²SCAN can turn an insulating sulfide or selenide with moments into a metal, as r²SCAN did GaV₄S₈ in our tests, though most such metals had no gap in HSE06 either.", "r²SCAN can give a metal moments that are too large, or that the real one lacks, and can choose the wrong order."], "structure": {"cell": {"a": 6.822, "c": 9.607}, "sites": [["Co", "4a", 0, 0.2477, 0], ["Co", "4c", 0.2451, 0.2451, 0.375], ["Mn", "4b", 0.5, 0.2455, 0], ["S", "8d", 0.0161, 0.2379, 0.7635], ["S", "8d", 0.2403, 0.483, 0.9971]], "relaxed_in": "r²SCAN", "starting_structure": "a calculated one from the Open Quantum Materials Database"}, "values": {"mean_charges_e": {"Co": 0.84, "Mn": 1.32, "S": -0.75}, "charges_of_unlike_sites_e": {"S1": -0.7, "S2": -0.8}, "mean_basin_volumes_Å3": {"Co": 10.9, "Mn": 9.5, "S": 20.2}}, "ground_state": {"method": "r²SCAN", "program": "our DFT code", "energy_above_hull_meV_per_atom": 30, "magnetic_order": "ferrimagnetic"}, "notes_on_the_results": {"notes": ["The remaining notes are on the crystal's structure and ground state.", "Another structure of this formula, one built by analogy with a form of NiCo₂S₄, in space group Fd-3m, lies 18 meV per atom below the crystal."]}, "run_times": {"this_property": ["Our DFT code, r²SCAN single point with Bader charges (28 atoms, 192 k-points, spin-polarised): 2.5 min on 16 vCPUs (AMD EPYC)."]}}